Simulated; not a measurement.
{"formula": "NbCoGa", "space_group": "P6_3/mmc", "property": "optical response and colour of a metal", "method": {"name": "r²SCAN", "program": "dft", "known_error": "In our tests on 21 metals, its reflectance near 633 nm missed the measured one by 4 percentage points in the median, but by 19 to 28 in copper, TiN and AuAl₂, and in an earlier test by 38 in VN."}, "notes": ["The spectrum is that of independent particles, without local fields or spin–orbit coupling. The free electrons' damping isn't calculated, but taken as 0.1 eV. The transitions between bands are smeared by 0.1 eV, and their lifetimes, which would smooth peaks and dips, are left out.", "A reflectance is a flat surface's at normal incidence, and the colour is that of its mirror reflection in daylight. They and ε are means over polarisations. The film is free-standing and has that mean ε, and the sunlight is AM1.5G. The sphere is far smaller than the wavelength, and a value for a range is a mean over photon energy.", "These are the figures of the magnetic order that is given, and can change much with that order. The plasma energy and colour can be far off if the moments are false. Its magnetic order, with its orbitals, has less symmetry than the structure, and so adds to any difference between polarisations. Domains, or warmth, would average that part out.", "The lowest plasmon is taken as the first energy at which ε₁ rises through zero with an ε₂ under 2, or under 5 if that zero is sharp. The strongest peak of energy loss can lie far higher. Over 8 eV ε₁ often grazes zero, so the plasmon can be many eV wide, and another zero could have counted. Its energy hasn't been tested against measurement.", "The remaining notes are on the crystal's structure and ground state.", "r²SCAN puts the magnetic metals Cr, Fe and Co too low in energy beside many of their compounds, so one that has been made can seem unstable, most of all where that element is among its competing phases.", "r²SCAN can give a metal moments that are too large, or that the real one lacks, and can choose the wrong order."], "caution": "The crystal's structure or ground state is in some doubt; see the notes after the results.", "structure": {"cell": {"a": 4.23, "c": 5.5}, "sites": [["Nb", "2a", 0, 0, 0], ["Co", "2c", "1/3", "2/3", 0.25], ["Ga", "2d", "1/3", "2/3", 0.75]], "relaxed_in": "r²SCAN", "starting_structure": "a calculated one from the Alexandria database"}, "values": {"unscreened_plasma_energy_of_free_electrons_eV": 3.79, "polarisation_of_plasmon_and_onset": "along c", "lowest_plasmon_eV": 19.57, "interband_onset_eV": null, "reflectance_percent": {"450 nm": 53, "550 nm": 59, "633 nm": 60, "650 nm": 60}, "permittivity_at_633_nm": {"ε1": -0.9, "ε2": 27}, "interband_ε2": {"0.5 eV": 61, "0.75 eV": 42, "1 eV": 36, "1.25 eV": 34, "1.5 eV": 31, "2 eV": 27, "3 eV": 15, "5 eV": 9.9}, "plasmonic_quality_−ε1/ε2_at_633_nm": 0.03, "colour_CIELAB": {"L*": 81, "a*": -1, "b*": 5, "C*": 5}, "sunlight_absorbed_by_an_opaque_piece_percent": 40, "daylight_through_a_10_nm_film_percent": 18, "width_of_hyperbolic_range_eV": null, "absorption_of_a_small_sphere_in_water_um2_per_um3": {"400 to 700 nm": 13, "700 to 1350 nm": 3.9}, "mean_interband_ε2_from_800_to_2500_nm": 39}, "ground_state": {"method": "r²SCAN", "program": "dft", "energy_above_hull_meV_per_atom": 124, "magnetic_order": "antiferromagnetic"}, "notes_on_the_results": {"notes": ["The free electrons' plasma energy is 3.79 eV (3.0 across c and 5.0 along c). The plasmon is given for light polarised along c, where the crystal conducts best. That polarisation's ε₁ first rises through zero at 3.28 eV, but with an ε₂ of 13 that is too damped to count as a plasmon. The lowest zero that is sharp, or has little loss, is the plasmon at 19.57 eV.", "For light polarised along c, the ε₂ of the transitions between bands is already over 1 at 0.3 eV, the lowest energy that is looked at, so no onset is given. A clear window, in which it stays under 1 just above the plasmon, is looked for only where the plasmon lies under 5 eV.", "At 633 nm, by axis, ε is 3.1 + 28i across c and −8.9 + 26i along c. Depending on the polarisation, the reflectance runs from 56 to 65%, a contrast of 9 points.", "The absorption of a small sphere of it in water has no strong, clear peak between 0.5 and 5 eV, but rises to 54 μm² per μm³ by 5 eV. The sphere's plasmon needs ε₁ near −3.5 and a small ε₂.", "From 0.56 eV to 2.24 eV, ε₁ is negative for one polarisation and positive for another, and that is the widest of several such stretches. But to count as hyperbolic it has to be larger in size than ε₂ in both, and no such range is 0.05 eV wide. Within that stretch it comes nearest at 1.01 eV, where ε is 11 + 35i across c and −14 + 41i along c.", "The order of its spins splits polarisations that the structure makes alike, so its contrast between polarisations and any hyperbolic range may owe something to that order, and aren't given as values.", "The remaining notes are on the crystal's structure and ground state.", "Another structure of this formula, one from Alexandria in space group P-62m, lies 67 meV per atom below the crystal.", "In its magnetic order, a distortion strains the crystal by up to 0.4% and shifts atoms by up to 0.02 Å, which is averaged out in the structure that is given."]}, "run_times": {"this_property": ["r²SCAN single point with independent-particle optics (12 atoms, 504 k-points, 252-point k-mesh for the optics, 181 bands, k·p interpolation between the k-points, spin-polarised): 80 s on 16 vCPUs (AMD EPYC)."]}}